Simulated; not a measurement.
{"conductor": "W (bcc)", "space_group": "Im-3m (229)", "shape": "a free-standing wire along [110]", "atoms_in_the_bare_cut's_repeat": "W8", "nominal_diameter_nm_at_r²SCAN's_lattice": 0.6, "series": ["The wires of W (bcc) along [110]"], "about": "The ballistic conductance counts the channels that are open along the current, with the atoms at rest. It's the most that this perfect periodic structure could pass, with ideal contacts, and isn't a resistivity: a real line conducts far less once it's longer than a mean free path, and roughness can scatter its surface's states most.", "method": "Plane-wave PAW DFT in VASP, in r²SCAN, PBEsol and RPBE, at 450 eV, with the datasets W_sv, about 11 Å of vacuum and no dipole correction. The structure is r²SCAN's, and in PBEsol and RPBE it's scaled evenly to that method's own bulk volume, without being relaxed again. The self-consistent run, which gives the work function, has a Gaussian smearing of 0.06 eV, and k-points that span 60 Å or more. In its fixed potential we took the bands and their slopes at 60 k-points in r²SCAN, on a mesh that is 4 times as fine near the Fermi level. Our own script then continued each level linearly across its cell of that mesh, found the chemical potential at 300 K, and averaged the number of open channels over the electrons' energies. The bulk's values are calculated likewise, along the same direction. The nominal diameter and cross-section are those of a cylinder that holds the conductor's atoms at the bulk's mean volume for an atom. The excess energy is at 0 K, over as much of the bulk crystal as its atoms make. 1 fΩ m² is 10⁻¹⁵ Ω m², and one quantum is 77.5 µS.", "structure_found_by": "Of the round cuts of about this diameter through the crystal, we took the one that breaks the fewest bonds for its girth, by a count of bonds and not by DFT. It keeps r²SCAN's bulk lattice along its axis, in the shortest repeat. PBEsol relaxed all its atoms, both as cut and from a shaken start with no symmetry. The shaken one ended no lower, to within 5 meV, so r²SCAN then relaxed the other. Longer repeats and other packings weren't searched, so it needn't be the lowest form, and a real wire might reconstruct or break up. r²SCAN's relaxation has 0.1 eV of smearing, and k-points that span 40 Å or more. With those it also tried a start with parallel moments and one with mixed signs. The cell is 0.054 eV lower with moments, so it was relaxed again with them, and the other methods start from those. Each method's final run also started from larger moments, whose state is taken, with no further relaxation, if it's over 3 meV lower. r²SCAN was also searched again with its final run's settings, from parallel and mixed moments, and the lowest settled state is taken if it's over 3 meV lower, in that method alone and with no further relaxation. Another magnetic order may be lower still.", "tests": "Our sums gave free electrons' exact conductance within 1% in one, two and three dimensions, but they can miscount at a node or a small gap, usually upwards, unless the mesh there is very fine. Several metals' bulk conductances are within about 1% of those that a second code, our DFT code, gave by another method, and CoSi's and CuAl2's within 3%. A finer mesh moved most tested bulks' by at most about 1%. In six wires, of Cu, Ru, Mo, NiAl, CoSi and NbAs, a cutoff of 600 eV, 5 Å more vacuum or denser k-points in the self-consistent run moved r²SCAN's conductance by at most 1.3%, its excess energy by 0.2% and its work function by 0.09 eV (2%). Two other settings matter more. ", "lab_check": "The conductance hasn't been checked against measurements. The work functions missed our check, on 24 clean faces of ten elements, in films of 1.5 nm or more, against Derry, Kern and Worth's recommended values (as arXiv:1902.07811 quotes them). On average r²SCAN's were 0.28 eV (5.9%) off, PBEsol's 0.20 eV (4.2%) and RPBE's 0.41 eV (8.7%), mostly too low, where our mark was 5%. Their changes between faces were 38 to 43% off, against a mark of 35%, though about 89% had the right sign.", "doubts": ["Some of these results are doubtful; see the notes after them."], "results": {"r²SCAN": {"ballistic_conductance_along": {"[110]": {"in_quanta_of_2e2_over_h": 3.22, "per_area_of_the_cross_section_per_fOhm_m2": 0.876, "the_bulk's_per_fOhm_m2": 0.791, "over_the_bulk's": 1.11, "quanta_with_the_chemical_potential_shifted_by_eV": {"-0.2": 4.36, "-0.1": 4.6, "+0.1": 2.28, "+0.2": 2.32}, "percent_in_the_up_spin": 63, "conductivity_over_the_bulk's_if_all_states_had_one_lifetime": 0.344}}, "density_of_states_at_the_chemical_potential_per_eV_and_atom_of_the_conductor": 0.989, "the_bulk's_density_of_states": 0.37, "work_function_eV": 4.23, "excess_energy_eV_per_atom": 2.46, "excess_energy_per_nominal_surface_J_m2": 3.72, "moments_in_the_atoms'_spheres_muB": {"least": 0.0, "most": 0.14, "sum": 0.56}}, "PBEsol": {"lengths_scaled_by": 0.9949, "ballistic_conductance_along": {"[110]": {"in_quanta_of_2e2_over_h": 4.29, "per_area_of_the_cross_section_per_fOhm_m2": 1.18, "the_bulk's_per_fOhm_m2": 0.907, "over_the_bulk's": 1.3, "quanta_with_the_chemical_potential_shifted_by_eV": {"-0.2": 4.33, "-0.1": 5.12, "+0.1": 3.18, "+0.2": 2.25}, "percent_in_the_up_spin": 55, "conductivity_over_the_bulk's_if_all_states_had_one_lifetime": 0.407}}, "density_of_states_at_the_chemical_potential_per_eV_and_atom_of_the_conductor": 1.43, "the_bulk's_density_of_states": 0.442, "work_function_eV": 4.27, "excess_energy_eV_per_atom": 2.517, "excess_energy_per_nominal_surface_J_m2": 3.84, "moments_in_the_atoms'_spheres_muB": {"least": 0.02, "most": 0.14, "sum": 0.64}}, "RPBE": {"lengths_scaled_by": 1.008, "ballistic_conductance_along": {"[110]": {"in_quanta_of_2e2_over_h": 3.83, "per_area_of_the_cross_section_per_fOhm_m2": 1.03, "the_bulk's_per_fOhm_m2": 0.819, "over_the_bulk's": 1.25, "quanta_with_the_chemical_potential_shifted_by_eV": {"-0.2": 4.23, "-0.1": 4.69, "+0.1": 2.57, "+0.2": 2.47}, "percent_in_the_up_spin": 60, "conductivity_over_the_bulk's_if_all_states_had_one_lifetime": 0.379}}, "density_of_states_at_the_chemical_potential_per_eV_and_atom_of_the_conductor": 1.36, "the_bulk's_density_of_states": 0.428, "work_function_eV": 4.07, "excess_energy_eV_per_atom": 2.189, "excess_energy_per_nominal_surface_J_m2": 3.25, "moments_in_the_atoms'_spheres_muB": {"least": 0.01, "most": 0.14, "sum": 0.6}}, "PBEsol+SOC": {"no_result": "It's magnetic in PBEsol, and we added spin–orbit coupling only where there are no moments."}}, "agreement_on_the_conductance_per_area": {"[110]": {"range_across_methods_as_percent_of_their_mean": 30, "it_is": "above the bulk's in every method"}}, "inside_the_wire": {"about": "In r²SCAN. The shares of the conductance along [110] weigh each state by its projections on the atoms' spheres, which favour d orbitals.", "a_bond_joins_atoms_of_the_ideal_cut_within_A": 3.3, "percent_of_the_bulk's_bonds_lost": 46, "mean_change_in_a_bond's_length_percent": -5.5, "widest_distance_across_between_nuclei_A": 4.8, "percent_of_atoms_that_lost_a_bond": 100, "percent_of_the_conductance_on_those": 100}, "structure_in_r²SCAN": {"repeat_A": [[4.487, 0.0, 0.0]], "currents'_directions": {"[110]": [1.0, 0.0, 0.0]}, "atoms_A": [["W", 0.0, 4.828, 5.998], ["W", 2.244, 3.322, 5.998], ["W", 2.244, 4.828, 8.118], ["W", 0.0, 3.322, 8.118], ["W", 2.244, 6.324, 6.258], ["W", 0.0, 6.324, 7.858], ["W", 0.0, 1.826, 6.258], ["W", 2.244, 1.826, 7.858]], "their_moments_muB": [0.0, 0.0, 0.0, 0.0, 0.14, 0.14, 0.14, 0.14]}, "notes_on_the_results": {"doubts": ["It has moments in r²SCAN, unlike the bulk in these runs. r²SCAN tends to overestimate a metal's moments, so they may be too large or spurious."]}, "run_times": ["r²SCAN relaxation of a bulk crystal, in VASP, 2 runs (1 atoms): 13 to 32 s each on 16 vCPUs (AMD EPYC, Intel Xeon).", "r²SCAN bands of a bulk crystal, in VASP (1 atoms): 272 s on 16 vCPUs (AMD EPYC).", "PBEsol relaxation of a bulk crystal, in VASP, 2 runs (1 atoms): 5 to 12 s each on 16 vCPUs (AMD EPYC).", "PBEsol bands of a bulk crystal, in VASP (1 atoms): 67 s on 16 vCPUs (Intel Xeon).", "RPBE relaxation of a bulk crystal, in VASP, 2 runs (1 atoms): 11 to 16 s each on 16 vCPUs (AMD EPYC, Intel Xeon).", "RPBE bands of a bulk crystal, in VASP (1 atoms): 48 s on 16 vCPUs (Intel Xeon).", "PBEsol bands with spin–orbit coupling of a bulk crystal, in VASP (1 atoms): 193 s on 16 vCPUs (Intel Xeon).", "PBEsol relaxation of a wire, in VASP, 2 runs (8 atoms): 181 to 209 s each on 16 vCPUs (AMD EPYC, Intel Xeon).", "r²SCAN relaxation of a wire, in VASP, 2 runs (8 atoms): 173 to 402 s each on 16 vCPUs (AMD EPYC).", "r²SCAN single point of a wire, in VASP, 5 runs (8 atoms): 216 to 1,482 s each on 16 vCPUs (AMD EPYC, Intel Xeon).", "r²SCAN bands of a wire, in VASP (8 atoms): 1,789 s on 16 vCPUs (AMD EPYC).", "r²SCAN single point of a bulk crystal, in VASP (1 atoms): 56 s on 16 vCPUs (AMD EPYC).", "PBEsol bands of a wire, in VASP (8 atoms): 740 s on 16 vCPUs (AMD EPYC).", "PBEsol single point of a wire, in VASP (8 atoms): 107 s on 16 vCPUs (AMD EPYC).", "PBEsol single point of a bulk crystal, in VASP (1 atoms): 30 s on 16 vCPUs (Intel Xeon).", "RPBE bands of a wire, in VASP (8 atoms): 1,035 s on 16 vCPUs (Intel Xeon).", "RPBE single point of a wire, in VASP (8 atoms): 171 s on 16 vCPUs (Intel Xeon).", "RPBE single point of a bulk crystal, in VASP (1 atoms): 32 s on 16 vCPUs (AMD EPYC)."]}